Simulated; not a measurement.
{"formula": "C24H28N4O4", "space_group": "P-1", "property": "relaxed structure and formation energy", "method": {"name": "r²SCAN+rVV10", "program": "dft", "known_error": "On molecular and organic crystals with hydrogen in our tests, none with a Hubbard U, it put 14 formation energies 0.1 eV per atom below their measured enthalpies, and made volumes 5% too small, on average. Its competing phases and elements may have used any of our builds. Put on one zero, their energies agreed within 0.13 meV per atom in nine of ten, but about one magnetic run in fifty ended in another state."}, "notes": ["The hull is built from a list of measured and predicted phases of these elements, in the same method. Most of those were relaxed by a learned potential and then loosely by DFT, which in a few left the potential's cell as it was.", "The formation energy leaves out zero-point energy, which matters with so much hydrogen.", "The cohesive energy is relative to free atoms, and not to free molecules.", "An organic compound can lie far above the hull and still keep, since its bonds change only over high barriers.", "The groups are judged by their atoms' distances, and leave out bonds to metals.", "A label such as C1 counts that element's sites, in the structure's order.", "The formation energy is relative to graphite, H₂ molecules, O₂ molecules and N₂ molecules.", "In a crystal of molecules, the gap in r²SCAN+rVV10 was typically 35 to 45% narrower than by G₀W₀ in our tests."], "values": {"formation_energy_eV_per_atom": -0.06, "energy_above_hull_meV_per_atom": 297, "cohesive_energy_eV_per_atom": 4.74, "band_gap_eV": 2.81, "gap_is_direct": false, "least_direct_gap_eV": 2.82, "density_g_per_cm3": 1.42, "volume_Å3_per_atom": 8.51, "magnetic_order": "none", "covalent_groups_of_non_metals_per_formula_unit": {"C24H28N4O4": 1}, "dimensions_of_bonding": 0, "is_polar": false, "nearest_neighbours_Å": {"C–H": 1.08, "O–N": 1.26, "C–N": 1.28, "C–C": 1.39}, "neighbours": {"C1": "2 H at 1.09 Å (111° apart), 1 N at 1.47 Å and 1 C at 1.52 Å (N–C–C 111°)", "C2": "1 N at 1.28 Å and 2 C at 1.46 and 1.52 Å", "C3": "3 C (2 at 1.40 and 1 at 1.46 Å)", "C4": "1 H at 1.09 Å, 1 O at 1.45 Å and 2 C at 1.52 and 1.54 Å", "C5, C6, C7, C9 and C10": "1 H at 1.08 Å and 2 C at 1.39 to 1.40 Å (C–C–C 120 to 121°)", "C8": "4 C (1 at 1.52, 1 at 1.53 and 2 at 1.54 Å)", "C11 and C12": "3 H at 1.09 Å and 1 C at 1.53 to 1.54 Å", "H1, H2, H3, H4, H5, H6, H7, H8, H9, H10, H11, H12, H13 and H14": "1 C at 1.08 to 1.09 Å", "O1": "1 N at 1.40 Å and 1 C at 1.45 Å (N–O–C 109°)", "O2": "1 N at 1.26 Å", "N1": "1 O at 1.26 Å, 1 N at 1.31 Å (O–N–N 121°) and 1 C at 1.47 Å", "N2": "1 C at 1.28 Å and 1 O at 1.40 Å (C–N–O 109°)"}, "lowest_mixture_of_other_formulas": [{"formula": "NH3·H2O", "space_group": "Pbca", "share_of_atoms": 0.467, "formation_energy_eV_per_atom": -0.675}, {"formula": "C", "share_of_atoms": 0.367}, {"formula": "CH4", "space_group": "I-43m", "share_of_atoms": 0.167, "formation_energy_eV_per_atom": -0.258, "structure_is_from": "the Materials Project"}], "energy_above_that_mixture_meV_per_atom": 297}, "structure": {"cell": {"a": 6.068, "b": 9.329, "c": 9.497, "alpha": 86.59, "beta": 72.22, "gamma": 86.2}, "sites": [["C", "2i", 0.0161, 0.4715, 0.1921], ["C", "2i", 0.0428, 0.7724, 0.5403], ["C", "2i", 0.0659, 0.793, 0.3826], ["C", "2i", 0.06, 0.3105, 0.2144], ["C", "2i", 0.094, 0.1367, 0.8171], ["C", "2i", 0.1226, 0.1589, 0.6667], ["C", "2i", 0.1214, 0.8366, 0.0796], ["C", "2i", 0.1742, 0.2668, 0.3363], ["C", "2i", 0.2815, 0.7644, 0.2776], ["C", "2i", 0.3085, 0.7861, 0.1277], ["C", "2i", 0.3045, 0.3853, 0.3755], ["C", "2i", 0.3317, 0.1315, 0.2876], ["H", "2i", 0.115, 0.4829, 0.7133], ["H", "2i", 0.1428, 0.853, 0.9623], ["H", "2i", 0.1594, 0.266, 0.1087], ["H", "2i", 0.1779, 0.5257, 0.1676], ["H", "2i", 0.1893, 0.478, 0.4192], ["H", "2i", 0.2415, 0.0983, 0.8531], ["H", "2i", 0.2392, 0.0536, 0.2491], ["H", "2i", 0.2915, 0.1365, 0.5885], ["H", "2i", 0.3868, 0.3447, 0.4582], ["H", "2i", 0.3924, 0.0806, 0.3761], ["H", "2i", 0.4266, 0.7223, 0.3141], ["H", "2i", 0.4419, 0.4214, 0.2782], ["H", "2i", 0.475, 0.7591, 0.0487], ["H", "2i", 0.4843, 0.1616, 0.1975], ["O", "2i", 0.1589, 0.7586, 0.7382], ["O", "2i", 0.2862, 0.4606, 0.916], ["N", "2i", 0.0752, 0.4962, 0.9337], ["N", "2i", 0.2185, 0.7888, 0.5852]], "relaxed_in": "r²SCAN+rVV10", "before_relaxation": {"source": "a measured one from the Crystallography Open Database", "space_group": "P-1", "cell": {"a": 6.213, "b": 9.64, "c": 9.692, "alpha": 85.79, "beta": 73.02, "gamma": 86.31}, "sites": [["C", "2i", 0.0254, 0.4701, 0.1933], ["C", "2i", 0.034, 0.7716, 0.5451], ["C", "2i", 0.0596, 0.7958, 0.3888], ["C", "2i", 0.0681, 0.3188, 0.217], ["C", "2i", 0.0878, 0.1323, 0.811], ["C", "2i", 0.1184, 0.1536, 0.6641], ["C", "2i", 0.1183, 0.8377, 0.0926], ["C", "2i", 0.1775, 0.273, 0.3381], ["C", "2i", 0.2674, 0.7663, 0.2893], ["C", "2i", 0.2957, 0.7879, 0.143], ["C", "2i", 0.3039, 0.3843, 0.3825], ["C", "2i", 0.3314, 0.1448, 0.2879], ["H", "2i", 0.078, 0.494, 0.7197], ["H", "2i", 0.1379, 0.851, 0.9937], ["H", "2i", 0.1637, 0.2829, 0.1262], ["H", "2i", 0.1655, 0.5172, 0.1733], ["H", "2i", 0.2018, 0.4615, 0.4175], ["H", "2i", 0.2072, 0.0975, 0.8449], ["H", "2i", 0.2494, 0.0785, 0.2565], ["H", "2i", 0.259, 0.134, 0.5998], ["H", "2i", 0.3662, 0.3458, 0.4575], ["H", "2i", 0.3826, 0.1033, 0.3665], ["H", "2i", 0.3881, 0.7316, 0.3219], ["H", "2i", 0.4232, 0.4156, 0.3005], ["H", "2i", 0.4356, 0.7686, 0.0779], ["H", "2i", 0.4588, 0.1721, 0.2093], ["O", "2i", 0.1425, 0.7517, 0.7418], ["O", "2i", 0.2682, 0.4705, 0.9079], ["N", "2i", 0.0724, 0.5003, 0.9302], ["N", "2i", 0.2021, 0.7872, 0.5921]]}}, "measured": ["Measured at an unlisted temperature: a = 6.213 Å, b = 9.640 Å, c = 9.692 Å, α = 85.79°, β = 73.02° and γ = 86.31° (Peng et al., Organic letters, 2014; COD 1517437). The relaxed volume is 7.7% smaller. In the measured cell, the relaxed fractional coordinates put every atom but H within 0.18 Å of its measured place, and every H within 0.33 Å. A measured place of H is often rough, above all where it was found with X-rays, which hardly see H and put it too near the atom that it is bonded to. One N atom's nearest O in the measured crystal lies at 1.19 Å, and in the relaxed one those two lie 1.26 Å apart. Either the calculation or the measurement may be at fault, since published coordinates are often much less sure than the cell."], "notes_on_the_results": {"notes": ["DFT reaches this structure both by itself and after a learned potential has taken the relaxation's first steps. No distortion of lower symmetry was looked for, except any that an order of spins or orbitals brings, so the crystal may be unstable against one.", "Its volume ends 8% smaller than in the measured structure from which it began. The calculation leaves out thermal and zero-point expansion.", "The strongest bonds, judged by their lengths, form separate C₂₄H₂₈O₄N₄ groups, and the shortest contact between those is H–H at 2.27 Å. Between atoms other than H it is C–O at 3.20 Å.", "Another structure of this formula, a measured one (COD 2231669) in space group C2/c, made of separate C₆H₇ON molecules, lies 154 meV per atom below the crystal. That structure has a formation energy of −0.215 eV per atom and 9.2 Å³ per atom, and is listed with 60 atoms in its primitive cell. On its own mesh of k-points, that structure's gap is 2.7 eV in r²SCAN+rVV10.", "No moments survive from a start with parallel spins.", "The band gap is indirect, from the zone-boundary point k = (0, 0.5, 0) to Γ. The least direct gap lies at the zone-boundary point k = (0, 0.5, 0). Here k is in the reciprocal axes of the conventional cell."]}, "run_times": {"relaxation_and_ground_state": ["The learned potential PET-MAD, first guess at the structure, which DFT may not use (60 atoms): 29 s on 4 vCPUs (Intel Xeon).", "r²SCAN+rVV10 single point, 2 runs (60 atoms, spin-polarised): 12 s (24 k-points) and 18 s (20 k-points) on 16 vCPUs (AMD EPYC).", "r²SCAN+rVV10 relaxation, 5 runs (60 atoms): from 9 s (24 k-points, 2 steps) to 31 s (24 k-points, 15 steps) on 16 vCPUs, summing to 87 s.", "r²SCAN+rVV10 single point with band energies, 2 runs (60 atoms, 24 k-points): 7 s (bands at 15 k-points) and 22 s (bands at 85 k-points) on 16 vCPUs (AMD EPYC).", "Together these used 41 vCPU-minutes."]}}